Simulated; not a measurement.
{"formula": "CuAu12Zn7", "space_group": "R-3", "property": "Mössbauer parameters", "of": {"nucleus": "197Au"}, "method": {"name": "r²SCAN", "program": "dft", "known_error": "Those of linear gold(I) were 11 to 38% too small, and those of square-planar gold(III) up to 1.9 mm/s off, most of all where the measured one is near zero."}, "notes": ["Spin–orbit coupling is left out, which can move the gradients at and beside Au. In our tests it moved some heavy elements' by next to nothing, and Bi's in Bi₂Se₃ by over half."], "values": {"sites": {"Au1": {"isomer_shift_mm_per_s": null, "quadrupole_splitting_mm_per_s": 1.15, "Vzz_1e21_V_per_m2": 10.6, "asymmetry": 0.34, "Vzz_axis": "at 45° to its shortest bond (to Zn)"}, "Au2": {"isomer_shift_mm_per_s": null, "quadrupole_splitting_mm_per_s": 1.65, "Vzz_1e21_V_per_m2": 15.4, "asymmetry": 0.29, "Vzz_axis": "at 62° to its shortest bond (to Cu)"}}}, "structure": {"cell": {"a": 11.969, "c": 8.089}, "sites": [["Cu", "3a", 0, 0, 0], ["Au", "18f", 0.0303, 0.2312, 0.5677], ["Au", "18f", 0.0617, 0.2341, 0.914], ["Zn", "3b", 0, 0, 0.5], ["Zn", "18f", 0.054, 0.2209, 0.2412]], "relaxed_in": "r²SCAN", "starting_structure": "a calculated one from the Alexandria database"}, "ground_state": {"method": "r²SCAN", "program": "dft", "energy_above_hull_meV_per_atom": 51, "magnetic_order": "none"}, "notes_on_the_results": {"notes": ["The parameters are for atoms at rest. Velocities are for the γ ray of 77.3 keV. The splitting has the sign of eQVzz, for the ground level's tabulated quadrupole moment Q of +547 mb (Stone, IAEA, INDC(NDS)-0833, 2021). A site's number counts its element's sites in the structure's order.", "At Au1 the isomer shift comes out as +1.52 mm/s.", "At Au2 the isomer shift comes out as +1.32 mm/s.", "By Löwdin's projections in the DFT code, Au1's d orbitals hold 9.78 electrons, and dxy + dx²−y² − (dxz + dyz)/2 − dz² is −0.01, with z along the axis of Vzz; Au2's d orbitals hold 9.77 electrons, and dxy + dx²−y² − (dxz + dyz)/2 − dz² is −0.02, with z along the axis of Vzz. These counts move charge from anions to cations, so they compare only between sites with like neighbours, and to about 0.03 electron. A positive imbalance makes Vzz more positive, but uneven p orbitals, which aren't counted, often outweigh it.", "The isomer shift is against a source in Pt, from the density at the nucleus by a straight line that is fitted to the measured shifts of 12 sites. It misses those by nearly a fifth of their range, so the shift isn't given as a value."]}, "run_times": {"this_property": ["r²SCAN single point with electric field gradients (20 atoms, 9×9×9 k-mesh): 54 s on 16 vCPUs (Intel Xeon).", "r²SCAN single point with electric field gradients on a coarser k-mesh as a check (20 atoms, 7×7×7 k-mesh): 2.1 min on 4 vCPUs (Intel Xeon).", "r²SCAN single point (20 atoms, 7×7×7 k-mesh): 78 s on 16 vCPUs (Intel Xeon).", "Together these used 44 vCPU-minutes."]}}